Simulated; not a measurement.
{"series": "cyclo[CH2CHCHCHCHCHCHCH]* → cyclo[CHCHCHCHCHCHCHCH]* + H*, on the clean faces of conductors", "what_changes": "the face", "about": "These values are gathered from the members' own records, and the series may have further members that aren't given here. A pair of members is compared in the methods that have both. The methods disagree on it if two put it in opposite orders, each by more than any stated margin, and it's otherwise too close to tell if one is within that margin. Signs are counted likewise. A percentage is null where the mean size is within the margin. Agreement between methods doesn't show that they're right.", "quantities": [{"quantity": "the reaction's energy, in eV", "methods_and_checks": ["Plane-wave PAW DFT. rev-vdW-DF2 made the structures and vibrations, from starts that learned potentials proposed, and r²SCAN+rVV10, optB88-vdW and RPBE are single points on those structures. optB88-vdW is close kin to rev-vdW-DF2, so their agreement shows little, and RPBE has no dispersion, so it binds large fragments too weakly. A star marks what is adsorbed. Each fragment is alone in its cell on a clean face, where a film that grows is crowded and rough. Energies are electronic, with no zero-point energy unless they say so. Against 9 binding energies of H, O and small molecules on Ru, Rh and Ir, derived from measurements, the mean absolute error was 0.33 eV (29% of the mean size) in rev-vdW-DF2, 0.49 (43%) in r²SCAN+rVV10, 0.33 (29%) in optB88-vdW and 0.29 (25%) in RPBE. In rev-vdW-DF2, all of them were too strong. RPBE's error is mostly that of NH₃ and two alkanes, which it binds too weakly or not at all. In rev-vdW-DF2, 7 differences between them of over 0.2 eV (0.61 on average) were 25% off, and 100% had the right sign. So rev-vdW-DF2 missed our pass mark (0.2 eV and 25%, with differences under 50% off and 85% right in sign). Trends between faces are barely tested. No measured case had a halogen, a precursor or a large ligand, or was on Mo or a compound."], "members": [{"member": "Cu(111)", "rev-vdW-DF2": -0.12, "r²SCAN+rVV10": -0.29, "optB88-vdW": -0.07, "RPBE": -0.03}, {"member": "η₂-CuAl(001)", "rev-vdW-DF2": -0.14, "r²SCAN+rVV10": -0.14, "optB88-vdW": -0.17, "RPBE": -0.15}], "agreement": {"margin": 0.05, "all methods but RPBE": {"on_each_member's_sign": {"agree": 2, "disagree": 0}, "on_each_pair's_order": {"agree": 0, "disagree": 1}}, "all methods": {"on_each_member's_sign": {"agree": 1, "disagree": 0, "too_close_to_tell": 1}, "on_each_pair's_order": {"agree": 0, "disagree": 1}}, "r²SCAN+rVV10 against rev-vdW-DF2": {"on_each_member's_sign": {"agree": 2, "disagree": 0}, "on_each_pair's_order": {"agree": 0, "disagree": 0, "too_close_to_tell": 1}, "mean_difference": -0.085, "mean_absolute_difference_as_percent_of_the_mean_size": 65.4, "mean_absolute_difference_in_changes_between_members_as_percent_of_their_mean_size": null}, "optB88-vdW against rev-vdW-DF2": {"on_each_member's_sign": {"agree": 2, "disagree": 0}, "on_each_pair's_order": {"agree": 0, "disagree": 0, "too_close_to_tell": 1}, "mean_difference": 0.01, "mean_absolute_difference_as_percent_of_the_mean_size": 30.8, "mean_absolute_difference_in_changes_between_members_as_percent_of_their_mean_size": null}, "RPBE against rev-vdW-DF2": {"on_each_member's_sign": {"agree": 1, "disagree": 0, "too_close_to_tell": 1}, "on_each_pair's_order": {"agree": 0, "disagree": 0, "too_close_to_tell": 1}, "mean_difference": 0.04, "mean_absolute_difference_as_percent_of_the_mean_size": 38.5, "mean_absolute_difference_in_changes_between_members_as_percent_of_their_mean_size": null}}}, {"quantity": "the barrier, as the rise from the reactants to the highest of them, the top and the products, in eV", "methods_and_checks": ["Plane-wave PAW DFT. rev-vdW-DF2 made the structures and vibrations, from starts that learned potentials proposed, and r²SCAN+rVV10, optB88-vdW and RPBE are single points on those structures. optB88-vdW is close kin to rev-vdW-DF2, so their agreement shows little, and RPBE has no dispersion, so it binds large fragments too weakly. A star marks what is adsorbed. Each fragment is alone in its cell on a clean face, where a film that grows is crowded and rough. Energies are electronic, with no zero-point energy unless they say so. Against 15 barriers of small molecules on Ru, Rh, Ir and NiAl, derived from measurements (three are those of functionals that match molecular beams, one of them RPBE), the mean absolute error was 0.41 eV (46% of the mean size) in rev-vdW-DF2, 0.50 (55%) in r²SCAN+rVV10, 0.35 (39%) in optB88-vdW and 0.16 (18%) in RPBE. On average rev-vdW-DF2 put the 7 from the gas 0.56 eV (77%) too low, the 5 splittings on the surface 0.29 eV (31%) too low and the 3 recombinations 0.28 eV (22%) too high. In rev-vdW-DF2, 29 differences between them of over 0.2 eV (0.87 on average) were 58% off, and 86% had the right sign. So rev-vdW-DF2 missed our pass mark (0.2 eV and 25%, with differences under 50% off and 85% right in sign). RPBE met it. Trends between faces are barely tested. No measured case had a halogen, a precursor or a large ligand, or was on Mo or a silicide."], "members": [{"member": "Cu(111)", "rev-vdW-DF2": 0.86, "r²SCAN+rVV10": 0.96, "optB88-vdW": 0.83, "RPBE": 0.71}, {"member": "η₂-CuAl(001)", "rev-vdW-DF2": 0.9, "r²SCAN+rVV10": 0.94, "optB88-vdW": 0.97, "RPBE": 0.84}], "agreement": {"margin": 0.05, "all methods but RPBE": {"on_each_member's_sign": {"agree": 2, "disagree": 0}, "on_each_pair's_order": {"agree": 0, "disagree": 0, "too_close_to_tell": 1}}, "all methods": {"on_each_member's_sign": {"agree": 2, "disagree": 0}, "on_each_pair's_order": {"agree": 0, "disagree": 0, "too_close_to_tell": 1}}, "r²SCAN+rVV10 against rev-vdW-DF2": {"on_each_member's_sign": {"agree": 2, "disagree": 0}, "on_each_pair's_order": {"agree": 0, "disagree": 0, "too_close_to_tell": 1}, "mean_difference": 0.07, "mean_absolute_difference_as_percent_of_the_mean_size": 8.0, "mean_absolute_difference_in_changes_between_members_as_percent_of_their_mean_size": null}, "optB88-vdW against rev-vdW-DF2": {"on_each_member's_sign": {"agree": 2, "disagree": 0}, "on_each_pair's_order": {"agree": 0, "disagree": 0, "too_close_to_tell": 1}, "mean_difference": 0.02, "mean_absolute_difference_as_percent_of_the_mean_size": 5.7, "mean_absolute_difference_in_changes_between_members_as_percent_of_their_mean_size": null}, "RPBE against rev-vdW-DF2": {"on_each_member's_sign": {"agree": 2, "disagree": 0}, "on_each_pair's_order": {"agree": 0, "disagree": 0, "too_close_to_tell": 1}, "mean_difference": -0.105, "mean_absolute_difference_as_percent_of_the_mean_size": 11.9, "mean_absolute_difference_in_changes_between_members_as_percent_of_their_mean_size": null}}}]}